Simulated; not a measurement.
{"formula": "Ti6IrZn", "space_group": "Pm-3", "property": "plasma frequency and Fermi velocity", "method": {"name": "r²SCAN", "program": "The DFT code and BoltzTraP2 26.3.1", "known_error": "In our tests on 28 metals, its plasma frequencies missed the measured ones by 13% in the median and were mostly too high, most of all in the magnets Fe and FeSn, at 1.7 and 2.6 times the measured."}, "notes": ["BoltzTraP2 interpolated the bands from 1665 irreducible k-points. The sums over the Fermi surface are at 300 K, without spin–orbit coupling. The plasma frequency is Drude's, unscreened. All electrons are taken to have one mean free path λ, which isn't calculated. Correlations that make electrons heavier are left out.", "These are the figures of the magnetic order that is given, and can change much with that order.", "The remaining notes are on the crystal's structure and ground state.", "r²SCAN can give a metal moments that are too large, or that the real one lacks, and can choose the wrong order."], "caution": "The crystal's structure or ground state is in some doubt; see the notes after the results.", "structure": {"cell": {"a": 5.029}, "sites": [["Ti", "6f", 0.2499, 0, 0.5], ["Ir", "1a", 0, 0, 0], ["Zn", "1b", 0.5, 0.5, 0.5]], "relaxed_in": "r²SCAN", "starting_structure": "a calculated one from the Open Quantum Materials Database"}, "values": {"plasma_frequency_eV": 2.66, "rms_fermi_velocity_1e5_m_per_s": 2.35, "resistivity_times_mean_free_path_1e-16_ohm_m2": 17.8, "spin_polarisation_of_current_percent": 0}, "ground_state": {"method": "r²SCAN", "program": "dft", "energy_above_hull_meV_per_atom": 16, "magnetic_order": "ferromagnetic", "kind_of_order_is_decided_in_this_method": false}, "notes_on_the_results": {"notes": ["The mean plasma frequency is 1.88 eV for the majority spin and 1.87 eV for the minority spin, which add in squares. In these sums the two spins have 0.35 and 0.42 states per eV and atom, with root-mean-square velocities of 2.47 and 2.25 × 10⁵ m/s. With one relaxation time, the current's spin polarisation is 0%.", "The remaining notes are on the crystal's structure and ground state.", "The magnetic order is undecided, since the lowest states are too close to rank with confidence."]}, "run_times": {"this_property": ["r²SCAN single point with band energies, 6 runs (8 atoms, 864 k-points, spin-polarised): from 13 s (bands at 45 k-points) to 26 s (bands at 589 k-points) on 16 vCPUs (AMD EPYC), summing to 1.9 min.", "BoltzTraP2, band interpolation and Boltzmann transport, 5 runs (8 atoms): from 6 s (14 bands, 45 irreducible k-points) to 33 s (18 bands, 1,665 irreducible k-points) on 4 vCPUs (AMD EPYC), summing to 61 s.", "r²SCAN single point with band energies, 4 runs (8 atoms, 864 k-points, spin-polarised): from 22 s (bands at 320 k-points) to 33 s (bands at 832 k-points) on 16 vCPUs (AMD EPYC), summing to 1.8 min.", "Together these used 63 vCPU-minutes."]}}